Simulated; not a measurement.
{"formula": "Zn4Si2O7(OH)2", "space_group": "Cm", "property": "spin–orbit splittings at the band edges", "method": {"name": "r²SCAN with spin–orbit coupling", "program": "dft", "known_error": "In our tests on 11 semiconductors with no atom heavier than tellurium, r²SCAN's split-off energies were typically 5% under the measured ones (in Carrier and Wei, arXiv:cond-mat/0403409), while its gaps are usually too narrow, and its spin splittings have had only one test against measurement (Sakano et al., arXiv:1205.3005)."}, "notes": ["The bands, and so the gap, were made self-consistent with spin–orbit coupling, with no atom moved.", "Coordinates of k are in the reciprocal axes of the conventional cell.", "The remaining notes are on the crystal's structure and ground state.", "The gap in r²SCAN is typically 20 to 30% too narrow, by our tests."], "structure": {"cell": {"a": 9.62, "b": 10.866, "c": 5.086, "beta": 122.14}, "sites": [["Zn", "4b", 0, 0.1571, 0], ["Zn", "4b", 0.0781, 0.3427, 0.5786], ["H", "2a", 0.223, 0, 0.2038], ["H", "2a", 0.4376, 0, 0.1827], ["Si", "4b", 0.2877, 0.3567, 0.2787], ["O", "2a", 0.1045, 0, 0.0649], ["O", "2a", 0.4662, 0, 0.3955], ["O", "2a", 0.7923, 0, 0.1896], ["O", "4b", 0.1183, 0.3012, 0.986], ["O", "4b", 0.2884, 0.3415, 0.5964], ["O", "4b", 0.4475, 0.292, 0.3087]], "relaxed_in": "r²SCAN", "starting_structure": "a calculated one from the Materials Project"}, "values": {"r²SCAN_gap_without_the_coupling_eV": 3.77, "r²SCAN_gap_with_the_coupling_eV": 3.77, "valence_top_at": "near k = (0.27, 1, −0.35)", "conduction_bottom_at": "Γ", "valence_spin_splitting_meV": 2, "conduction_spin_splitting_meV": 0, "conduction_spin_splitting_coefficient_α_eV_Å": "under 0.05"}, "ground_state": {"method": "r²SCAN", "program": "dft", "energy_above_hull_meV_per_atom": 18, "magnetic_order": "none"}, "notes_on_the_results": {"notes": ["Without the coupling, neither edge is a threefold level that lies clear of the other bands, so no split-off energy is given.", "Spins at the valence edge: the band's two branches lie 2.2 meV apart. The edge is a valley away from the k-points at which time reversal makes them meet, so it has no linear coefficient.", "Spins at the conduction edge: the band's two branches lie within 1 meV of each other. Near Γ they have no splitting that is linear in k, or one with a coefficient under 0.05 eV Å."]}, "run_times": {"this_property": ["r²SCAN+SOC single point with band energies (17 atoms, 45 k-points, with a search for the band edges over many further k-points): 36 s on 16 vCPUs (AMD EPYC)."]}}